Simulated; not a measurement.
{"formula": "Y6PdSe3S2", "space_group": "C2/m", "property": "plasma frequency and Fermi velocity", "method": {"name": "r²SCAN", "program": "The DFT code and BoltzTraP2 26.3.1", "known_error": "In our tests on 28 metals, its plasma frequencies missed the measured ones by 13% in the median and were mostly too high, most of all in the magnets Fe and FeSn, at 1.7 and 2.6 times the measured."}, "notes": ["BoltzTraP2 interpolated the bands from 4521 irreducible k-points. The sums over the Fermi surface are at 300 K, without spin–orbit coupling. The plasma frequency is Drude's, unscreened. All electrons are taken to have one mean free path λ, which isn't calculated. Correlations that make electrons heavier are left out."], "structure": {"cell": {"a": 17.702, "b": 3.974, "c": 8.148, "beta": 103.7}, "sites": [["Y", "4i", 0.1652, 0, 0.0951], ["Y", "4i", 0.1704, 0, 0.5724], ["Y", "4i", 0.4966, 0, 0.7606], ["Pd", "2a", 0, 0, 0], ["Se", "2c", 0, 0, 0.5], ["Se", "4i", 0.3316, 0, 0.169], ["S", "4i", 0.3311, 0, 0.6633]], "relaxed_in": "r²SCAN", "starting_structure": "a calculated one from the Alexandria database"}, "values": {"plasma_frequency_eV": 2.53, "rms_fermi_velocity_1e5_m_per_s": 3.72, "resistivity_times_mean_free_path_1e-16_ohm_m2": 30.3, "lowest_plasma_frequency_eV": 1.94, "highest_plasma_frequency_eV": 2.91, "resistivity_times_mean_free_path_along_best_axis_1e-16_ohm_m2": 24.3, "resistivity_times_mean_free_path_along_worst_axis_1e-16_ohm_m2": 47.2}, "ground_state": {"method": "r²SCAN", "program": "dft", "energy_above_hull_meV_per_atom": 17, "magnetic_order": "none"}, "notes_on_the_results": {"notes": ["The plasma frequency is 2.91 eV along b, 2.65 at 2° from the normal to the ab plane and 1.94 at 2° from a, with a root mean square of 2.53. On their own k-mesh, these sums have 0.41 states per eV and atom at the Fermi level.", "The resistivity times λ is 24.3 × 10⁻¹⁶ Ω m² along b, 27.2 at 5° from the normal to the ab plane and 47.2 at 5° from a, with a harmonic mean of 30.3."]}, "run_times": {"this_property": ["r²SCAN single point with band energies, 11 runs (12 atoms, 160 k-points): from 16 s (bands at 86 k-points) to 64 s (bands at 1,513 k-points) on 16 vCPUs (AMD EPYC), summing to 6.6 min.", "BoltzTraP2, band interpolation and Boltzmann transport, 4 runs (12 atoms, 5 bands): from 3 s (86 irreducible k-points) to 7 s (1,513 irreducible k-points) on 4 vCPUs (AMD EPYC), summing to 16 s.", "BoltzTraP2, band interpolation and Boltzmann transport (12 atoms, 5 bands, 4,521 irreducible k-points): 45 s on 32 vCPUs (Intel Xeon).", "Together these used 2.2 vCPU-hours."]}}